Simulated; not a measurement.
{"formula": "GdCuOTe", "space_group": "P4/nmm", "property": "altermagnetism and spin splitting", "method": {"name": "r²SCAN", "program": "dft", "known_error": "Its classing of a given order agreed with a second analysis for all 137 antiferromagnets in our tests, so it is as sure as the calculated order and structure."}, "notes": ["These values belong to the calculated collinear order, which may well not be the real one, and another order would have others.", "In the calculated order, spins are opposed in all of the Gd–Gd pairs at 3.61 Å and in none at 4.02 Å. The real crystal's pattern can be another.", "The values leave out spin–orbit coupling.", "The remaining notes are on the crystal's structure and ground state.", "The gap in r²SCAN is typically 20 to 30% too narrow, by our tests.", "With spin–orbit coupling a gap in r²SCAN is usually too narrow, so it needn't be nearer the real one than the gap without.", "r²SCAN can choose the wrong magnetic order, or give one to a crystal that really has none."], "structure": {"origin_choice": 2, "cell": {"a": 4.021, "c": 9.378}, "sites": [["Gd", "2c", 0.25, 0.25, 0.3818], ["Cu", "2a", 0.75, 0.25, 0], ["O", "2b", 0.75, 0.25, 0.5], ["Te", "2c", 0.25, 0.25, 0.8167]], "relaxed_in": "r²SCAN", "starting_structure": "a calculated one from the Open Quantum Materials Database"}, "values": {"is_altermagnet": false, "largest_spin_moment_within_a_sphere_μB": 6.85}, "ground_state": {"method": "r²SCAN", "program": "dft", "energy_above_hull_meV_per_atom": 33, "magnetic_order": "antiferromagnetic"}, "notes_on_the_results": {"notes": ["It isn't an altermagnet, since an inversion takes one spin's atoms to the other's, which makes the two spins' bands the same at every k-point. None of the orders that were searched is one."]}}